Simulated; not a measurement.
{"formula": "Li3PuTi2S6", "space_group": "C2/m", "property": "relaxed structure and formation energy", "method": {"name": "r²SCAN", "program": "dft", "known_error": "On compounds of Pa to Cm in our tests, with or without rVV10, it missed over 50 measured formation enthalpies by 0.07 to 0.08 eV per atom and 147 volumes by 2.2% on average."}, "notes": ["A learned potential took the relaxation's first steps, and DFT finished it. No distortion of lower symmetry was looked for, except any that an order of spins or orbitals brings, so the crystal may be unstable against one.", "The values with spin–orbit coupling rest on a further run, with no atom moved and the spins started along c. All the others leave it out. With Pa to Cm we haven't tested the coupling's effect on the formation energy against measurement, and it can differ much between functionals and between programs.", "The hull is built from a list of measured and predicted phases of these elements, in the same method. Most of those were relaxed by a learned potential and then loosely by DFT, which in a few left the potential's cell as it was.", "In our tests the cohesive energies of 22 transition metals missed by 0.4 eV per atom on average, and a compound carries its elements' errors in proportion.", "In our tests the cohesive energies of Th to Cm missed by up to 1 eV per atom.", "The density takes Pu's mass number as 244.", "The states at the Fermi level are averaged over about 0.1 eV.", "A label such as Li1 counts that element's sites, in the structure's order.", "Our list of phases has no other structure of this formula, so none was compared.", "A partly filled 5f shell has several states in r²SCAN, and a calculation can end in one that is up to 0.1 eV per atom above the lowest, with another gap and another ranking of the magnetic orders.", "The moments on plutonium are the spins alone, without the orbital moment, which opposes the spin and is usually as large or larger. The real moments on plutonium, and their order, may be quite different, or they may vanish. With five 5f electrons plutonium's real moment is about 1 μB at most, and with six it is zero, so a larger spin here doesn't mean a larger real moment.", "Plutonium has no stable isotope, so this crystal is radioactive.", "r²SCAN puts the filled 5f levels of plutonium too high and the empty ones too low, which can close a gap.", "Without a U, r²SCAN can turn an insulating sulfide or selenide with moments into a metal, as r²SCAN did GaV₄S₈ in our tests, though most such metals had no gap in HSE06 either.", "r²SCAN can give a metal moments that are too large, or that the real one lacks, and can choose the wrong order."], "caution": "Some of these results are doubtful; see the notes after them.", "values": {"formation_energy_eV_per_atom": -1.689, "energy_above_hull_meV_per_atom": 40, "cohesive_energy_eV_per_atom": 4.61, "band_gap_eV": 0.0, "states_at_fermi_level_per_eV_per_atom": 0.21, "unenhanced_sommerfeld_coefficient_mJ_per_K2_per_mol_of_atoms": 0.5, "density_g_per_cm3": 4.25, "volume_Å3_per_atom": 17.99, "magnetic_order": "antiferromagnetic", "kind_of_order_is_decided_in_this_method": false, "net_moment_μB_per_formula_unit": 0.0, "formation_energy_with_spin_orbit_eV_per_atom": -1.692, "band_gap_with_spin_orbit_eV": 0.0, "states_at_fermi_level_with_spin_orbit_per_eV_per_atom": 0.12, "dimensions_of_bonding": 3, "is_polar": false, "nearest_neighbours_Å": {"Li–S": 2.51, "Ti–S": 2.51, "Pu–S": 2.72}, "neighbours": {"Li1": "6 S (2 at 2.51 and 4 at 2.76 Å) [LiS₆ octahedron, angles 85 to 95°]", "Li2": "6 S (2 at 2.54 and 4 at 2.71 Å) [LiS₆ octahedron, angles 84 to 96°]", "Pu": "6 S (4 at 2.72 and 2 at 2.73 Å) [PuS₆ octahedron, angles 84 to 96°]", "Ti": "6 S (2 at 2.51 and 4 at 2.53 Å) [TiS₆ octahedron, angles 85 to 96°]", "S1": "3 Li (1 at 2.51 and 2 at 2.71 Å), 2 Ti at 2.53 Å and 1 Pu at 2.73 Å", "S2": "2 Ti at 2.51 and 2.53 Å, 3 Li (1 at 2.54, 1 at 2.71 and 1 at 2.76 Å) and 1 Pu at 2.72 Å"}, "shortest_distances_of_other_pairs_Å": {"Pu–Ti": 3.67, "Ti–Ti": 3.67, "Li–Li": 3.68, "Li–Pu": 3.71, "Li–Ti": 3.71}, "lowest_mixture_of_other_formulas": [{"formula": "LiTiS2", "space_group": "P-3m1", "share_of_atoms": 0.667, "formation_energy_eV_per_atom": -1.633, "structure_is_from": "the Materials Project"}, {"formula": "Pu2S3", "space_group": "Pnma", "share_of_atoms": 0.208, "formation_energy_eV_per_atom": -2.167, "structure_is_by_analogy": true}, {"formula": "Li2S", "space_group": "Fm-3m", "share_of_atoms": 0.125, "formation_energy_eV_per_atom": -1.511, "structure_is_from": "the Materials Project"}], "energy_above_that_mixture_meV_per_atom": 40}, "structure": {"cell": {"a": 6.35, "b": 11.139, "c": 6.468, "beta": 109.37}, "sites": [["Li", "2a", 0, 0, 0], ["Li", "4g", 0, 0.3335, 0], ["Pu", "2d", 0, 0.5, 0.5], ["Ti", "4h", 0, 0.1647, 0.5], ["S", "4i", 0.2229, 0, 0.7441], ["S", "8j", 0.2443, 0.1808, 0.2623]], "relaxed_in": "r²SCAN", "before_relaxation": {"source": "a calculated one from the Alexandria database", "space_group": "C2/m", "cell": {"a": 6.336, "b": 10.989, "c": 6.475, "beta": 109.23}, "sites": [["Li", "2a", 0, 0, 0], ["Li", "4g", 0, 0.3361, 0], ["Pu", "2d", 0, 0.5, 0.5], ["Ti", "4h", 0, 0.1674, 0.5], ["S", "4i", 0.2239, 0, 0.7419], ["S", "8j", 0.2409, 0.1787, 0.2599]]}}, "notes_on_the_results": {"notes": ["Through its 6 S, each Li shares edges with 6 Li, 2 Pu and 4 Ti, and corners with 2 Pu and 4 Ti. Through its 6 S, Pu shares edges with 6 Li and 6 Ti, and corners with 6 Li. Through its 6 S, Ti shares edges with 6 Li, 3 Pu and 3 Ti, and corners with 6 Li.", "The formation energy is relative to bcc Li, distorted δ-Pu (not its usual form, antiferromagnetic in r²SCAN, unlike the real metal), ω-Ti (lower in r²SCAN than its usual form) and orthorhombic S₈.", "The magnetic order is undecided, since the lowest states are too close to rank with confidence."]}, "run_times": {"relaxation_and_ground_state": ["The learned potential PET-OMat, first guess at the structure, which DFT may not use (12 atoms): 11 s on 4 vCPUs (AMD EPYC).", "r²SCAN single point (12 atoms, 45 k-points, spin-polarised): 69 s on 4 vCPUs (Intel Xeon).", "r²SCAN single point, 20 runs (spin-polarised): from 20 s (12 atoms, 6×6×6 k-mesh, light settings) to 7.6 min (24 atoms, 256 k-points) on 16 vCPUs, summing to 52 min.", "r²SCAN relaxation, 4 runs (spin-polarised): from 2.6 min (24 atoms, 48 k-points, 6 steps) to 6.2 min (24 atoms, 100 k-points, 9 steps) on 16 vCPUs (Intel Xeon), summing to 16 min.", "r²SCAN single point with band energies (24 atoms, 256 k-points, bands at 180 k-points, spin-polarised): 3.2 min on 16 vCPUs (Intel Xeon).", "r²SCAN single point with density of states (24 atoms, 50 k-points, 400-point k-mesh for the density of states, spin-polarised): 58 s on 16 vCPUs (Intel Xeon).", "r²SCAN+SOC single point with density of states (24 atoms, 50 k-points, 400-point k-mesh for the density of states): 24 min on 16 vCPUs (Intel Xeon).", "Together these used 26 vCPU-hours."]}}